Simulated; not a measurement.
{"formula": "KBO2", "space_group": "R-3c", "property": "Seebeck coefficient against doping and temperature", "of": {"carriers": "electrons"}, "method": {"name": "Boltzmann equation at a constant relaxation time, on r²SCAN's bands with spin–orbit coupling", "program": "The DFT code and BoltzTraP2 26.3.1", "known_error": "In our only tests with gaps over 1 eV in r²SCAN, on three oxides and TiCoSb, whose gaps reach 2.2 eV, it fell short of all 14 measured coefficients, typically by a third."}, "notes": ["BoltzTraP2 interpolated the bands from 55 k-points that symmetry leaves distinct, and misses further points near the edges by about 1 meV.", "Each mass is that of one parabolic band with as many electrons and the same conductivity or Seebeck coefficient.", "The values without an axis are for grains of all orientations side by side.", "While one sign of carrier conducts, the coefficient depends on how the relaxation time changes with energy, and not on its length. The second set of values has scattering in proportion to the density of states, which in doped crystals missed measurements by more, nearly always falling short, and sometimes had the wrong sign.", "The highest power factor is sought among the dopings of 10¹⁷ to 10²¹ per cm³ that give the coefficient the carriers' own sign, and leave the Fermi level within 0.5 eV of the gap.", "Doping only moves the Fermi level in the static crystal's bands, which is crude at 10²¹ per cm³. Phonon drag and polarons are left out, and whether the crystal can be so doped or so heated isn't calculated.", "The remaining notes are on the crystal's structure and ground state.", "The gap in r²SCAN is typically 20 to 30% too narrow, by our tests."], "caution": "Some of these results are doubtful; see the notes after them.", "structure": {"cell": {"a": 12.755, "c": 7.241}, "sites": [["K", "18e", 0.4391, 0, 0.25], ["B", "18e", 0.1132, 0, 0.25], ["O", "18e", 0.2163, 0, 0.25], ["O", "18e", 0.8917, 0, 0.25]], "relaxed_in": "r²SCAN", "starting_structure": "a measured one from the Crystallography Open Database"}, "values": {"net_doping_per_cm3": [1e+18, 1e+19, 1e+20, 1e+21], "seebeck_coefficient_microvolt_per_K": {"300 K": [-426, -233, -80, null], "600 K": [-516, -320, -141, null], "900 K": [-570, -373, -186, null]}, "seebeck_coefficient_with_scattering_by_density_of_states_microvolt_per_K": {"300 K": [-376, -189, -53, null], "600 K": [-467, -272, -101, null], "900 K": [-518, -321, -138, null]}, "seebeck_coefficient_by_axis_microvolt_per_K": {"a": {"300 K": [-425, -232, -79, null], "600 K": [-514, -318, -138, null], "900 K": [-565, -368, -180, null]}, "c": {"300 K": [-427, -234, -81, null], "600 K": [-519, -323, -144, null], "900 K": [-575, -378, -192, null]}}, "conductivity_over_relaxation_time_1e18_per_ohm_m_s": {"300 K": [0.049, 0.49, 4.7, null], "600 K": [0.047, 0.47, 4.6, null], "900 K": [0.046, 0.46, 4.5, null]}, "conductivity_over_relaxation_time_by_axis_1e18_per_ohm_m_s": {"a": {"300 K": [0.039, 0.38, 3.7, null], "600 K": [0.037, 0.37, 3.6, null], "900 K": [0.035, 0.35, 3.4, null]}, "c": {"300 K": [0.069, 0.69, 6.8, null], "600 K": [0.068, 0.68, 6.7, null], "900 K": [0.067, 0.67, 6.6, null]}}, "fermi_level_above_the_conduction_band_bottom_eV": {"300 K": [-0.06, 0.0, 0.13, null], "600 K": [-0.18, -0.06, 0.11, null], "900 K": [-0.32, -0.14, 0.08, null]}, "conductivity_mass_in_electron_masses": {"300 K": [0.58, 0.58, 0.6, null], "600 K": [0.59, 0.6, 0.61, null], "900 K": [0.61, 0.61, 0.63, null]}, "seebeck_mass_in_electron_masses": {"300 K": [0.59, 0.59, 0.6, null], "600 K": [0.6, 0.6, 0.6, null], "900 K": [0.6, 0.6, 0.61, null]}, "highest_power_factor_over_relaxation_time_1e10_W_per_m_K2_s": {"300 K": 3.3, "600 K": 9.2, "900 K": 16}, "doping_at_that_power_factor_per_cm3": {"300 K": 4e+19, "600 K": 1e+20, "900 K": 2e+20}, "seebeck_coefficient_at_that_power_factor_microvolt_per_K": {"300 K": -130, "600 K": -136, "900 K": -137}, "gap_of_these_bands_eV": 4.8}, "ground_state": {"method": "r²SCAN", "program": "dft", "energy_above_hull_meV_per_atom": 0, "magnetic_order": "none"}, "notes_on_the_results": {"notes": ["The bands have a gap of 4.80 eV, against a gap of 4.80 eV without spin–orbit coupling.", "Within 0.3 eV of their bottom, the conduction bands have minima at Γ (one valley).", "A null Seebeck coefficient at one doping is where the Fermi level would lie over 0.5 eV beyond the gap, which wasn't calculated."]}, "run_times": {"this_property": ["r²SCAN+SOC single point with band energies, 3 runs (24 atoms, 28 k-points): from 15 s (bands at 19 k-points) to 25 s (bands at 46 k-points) on 16 vCPUs (AMD EPYC), summing to 57 s.", "BoltzTraP2, band interpolation and Boltzmann transport (24 atoms, 12 bands, 55 irreducible k-points): 5 s on 4 vCPUs (Intel Xeon).", "BoltzTraP2, band interpolation and search for valleys (24 atoms, 12 bands, 55 irreducible k-points): 3 s on 4 vCPUs (Intel Xeon).", "Together these used 16 vCPU-minutes."]}}